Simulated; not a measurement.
{"formula": "CoSnF6", "space_group": "R-3", "property": "dielectric response", "method": {"name": "PBEsol+U (U = 3.32 eV on Co) perturbation theory, at 0 K, in its magnetic order", "program": "dft", "known_error": "In our tests of PBEsol on magnetic insulators, nearly all with a U, the electronic permittivity was typically 17% above the measured one (17 crystals, whose mean errors ran from 5 to 40%), and the static one typically 15% off, mostly too high, and at worst by about 43% (19, many measured at room temperature)."}, "notes": ["The indices and the reflectance, at normal incidence, hold well below the gap and above the vibrations, and the polarisability is by Clausius and Mossotti's relation. A single permittivity is a mean over directions, and the single index and the reflectance follow from the mean electronic permittivity. The principal indices are listed lowest first, and the birefringence is their spread.", "Tensors have x along a and y in the plane of a and b, and a Born tensor is that of the atom at its site's listed position, with a row for each direction of the field.", "The listed frequencies are harmonic, at Γ and transverse, with each degenerate set given once. Stability away from Γ wasn't calculated.", "The values leave out spin–orbit coupling.", "The remaining notes are on the crystal's structure and ground state.", "In our tests on five chlorides and bromides, the gap in r²SCAN with a U was up to 1.5 eV too narrow. We have tested no fluoride, whose gap may be several eV too narrow.", "r²SCAN+U can choose the wrong magnetic order, or give one to a crystal that really has none."], "values": {"static_permittivity": 5.67, "electronic_permittivity": 2.45, "ionic_permittivity": 3.22, "refractive_index": 1.57, "principal_refractive_indices": [1.562, 1.562, 1.575], "birefringence": 0.013, "reflectance_below_the_gap": 0.049, "electronic_polarisability_Å3_per_formula_unit": 8.55, "static_permittivity_tensor": [[5.22, 0, 0], [0, 5.22, 0], [0, 0, 6.57]], "electronic_permittivity_tensor": [[2.44, 0, 0], [0, 2.44, 0], [0, 0, 2.48]], "born_charges_e": [{"site": "Co", "mean": 2.37, "tensor": [[2.3, -0.28, 0], [0.28, 2.3, 0], [0, 0, 2.52]]}, {"site": "Sn", "mean": 3.85, "tensor": [[3.82, 0.33, 0], [-0.33, 3.82, 0], [0, 0, 3.9]]}, {"site": "F", "mean": -1.04, "tensor": [[-1.17, -0.31, 0.46], [-0.29, -0.87, 0.29], [0.47, 0.29, -1.07]]}], "infrared_active_frequencies_cm-1": [141, 163, 189, 192, 295, 307, 529, 537], "permittivity_that_each_adds": [0.34, 0.71, 0.69, 0.38, 0.04, 0.43, 0.24, 0.4], "other_optical_frequencies_cm-1": [111, 196, 240, 265, 438, 587], "highest_polar_longitudinal_frequency_cm-1": 612}, "structure": {"cell": {"a": 5.176, "c": 13.853}, "sites": [["Co", "3a", 0, 0, 0], ["Sn", "3b", 0, 0, 0.5], ["F", "18f", 0.0066, 0.373, 0.2489]], "relaxed_in": "r²SCAN+U (U = 2.3 eV on Co)", "starting_structure": "a calculated one from the Materials Project"}, "ground_state": {"method": "r²SCAN+U", "program": "dft", "energy_above_hull_meV_per_atom": 0, "magnetic_order": "antiferromagnetic"}, "notes_on_the_results": {"notes": ["Perturbation theory here doesn't take r²SCAN+U with spin, so the crystal was relaxed again in PBEsol+U, with a U of 3.32 eV on Co. These results are for that crystal, and the structure that is given is the one from which it began. The new cell is 2.5% larger, and its gap on the k-mesh is 2.77 eV.", "Of the 3.22 that the ions add to the mean permittivity, 0.71 comes from the vibration at 163 cm⁻¹ (kinetic energy 60% F and 40% Co), 0.69 from that at 189 cm⁻¹ (38% F, 37% Co and 26% Sn) and 0.43 from that at 307 cm⁻¹ (42% F, 39% Co and 19% Sn). The lowest vibration that adds 0.1 or more is at 141 cm⁻¹ (96% F), and adds 0.34. The polar vibrations' mean frequency, weighted by what each adds and taken over inverse squares, is 200 cm⁻¹.", "The lowest optical vibration's kinetic energy is 100% F, and the highest one's 100% F.", "The structure's symmetry forbids piezoelectricity."]}, "run_times": {"this_property": ["PBEsol+U single point, 4 runs (16 atoms, spin-polarised): from 4 s to 13 s (both of those: 32 k-points, light settings) on 4 vCPUs, summing to 41 s.", "PBEsol+U single point (16 atoms, 196 k-points, spin-polarised): 7 s on 16 vCPUs (AMD EPYC).", "PBEsol+U search for the lowest filling of the orbitals, 2 runs (16 atoms, 16 k-points, spin-polarised, light settings): 6 to 44 s each on 4 vCPUs (Intel Xeon).", "PBEsol+U relaxation (16 atoms, 49 k-points, spin-polarised, 6 steps): 15 s on 16 vCPUs (AMD EPYC).", "PBEsol+U single point with band energies, 2 runs (16 atoms, 196 k-points, spin-polarised): 8 s (bands at 47 k-points) and 9 s (bands at 10 k-points) on 16 vCPUs (AMD EPYC).", "PBEsol+U DFPT Γ-point phonons, permittivity and Born charges with their ground state (16 atoms, 75 k-points, 144-point k-mesh for the field's response in a reduced basis, spin-polarised): 6.0 min on 16 vCPUs (AMD EPYC).", "Together these used 1.9 vCPU-hours."]}}